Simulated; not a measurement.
{"formula": "NbC", "space_group": "Fm-3m", "property": "sound speeds, the Debye temperature, and rough estimates of the thermal conductivity", "method": {"name": "Christoffel's equation for sound, starting from the crystal as relaxed in MS2", "program": "VASP 6.6.1", "run_in": "MS2", "by_quantity": ["Debye temperature, longitudinal speed of sound, transverse speed of sound: MS2, from the elastic constants"], "in_general": "The elastic constants, from strained cells in the ground state's own method, give the speeds and the Debye temperature. Cahill's model gives the conductivity of a glass, and Slack's formula a rough one for the crystal, with no scattering calculated and the anharmonicity guessed from Poisson's ratio. In our test on 51 measured crystals, with r²SCAN's elastic constants, Slack's was typically off by a factor of 2.6, either way. The ground state's own program gives the stresses. Our own scripts fit the elastic constants to them, and apply the published formulas."}, "values": {"longitudinal_sound_speed_of_a_polycrystal_in_km/s": 8.83, "shear_sound_speed_of_a_polycrystal_in_km/s": 5.29, "Debye_mean_of_the_sound_speeds_in_km/s": 5.81, "highest_sound_speed_in_any_direction_in_km/s": 9.54, "lowest_sound_speed_in_any_direction_in_km/s": 4.78, "acoustic_impedance_of_a_polycrystal_in_MRayl": 69.0, "Debye_temperature_from_the_elastic_constants_in_K": 775, "least_lattice_thermal_conductivity_at_300_K_by_Cahill's_model_in_W/(m_K)": 1.53, "lattice_thermal_conductivity_at_300_K_by_Slack's_formula_in_W/(m_K)": null}, "structure": {"cell": {"a": 4.467}, "sites": [["Nb", "4a", 0, 0, 0], ["C", "4b", 0.5, 0.5, 0.5]], "relaxed_in": "MS2", "starting_structure": "a measured one from the Crystallography Open Database"}, "notes_on_the_results": {"notes": ["Sound, from the elastic constants by VASP's MS2: in a polycrystal 8.83 km/s lengthwise and 5.29 in shear, from a bulk modulus of 318 GPa, a shear modulus of 219 GPa and a density of 7.82 g/cm³. Its acoustic impedance is 69.0 MRayl.", "The three waves' speeds in km/s are 9.54, 4.78 and 4.78 along a. Over all directions they range from 4.78 to 9.54.", "Debye temperature: 775 K, from a mean speed of 5.81 km/s, which is over the single crystal's directions and weights the slowest waves most.", "Cahill's model gives 1.53 W/(m K) at 300 K for the conductivity that its lattice would have as a glass, which is roughly the least that it could have.", "In MS2 it is a metal, whose electrons carry and scatter heat, so Slack's estimate is left out."]}, "run_times": {"this_calculation": ["The learned potential PET-OMat, finite-difference Hessian to precondition DFT's relaxation, 2 runs (2 atoms): 1 s each on 4 vCPUs (AMD EPYC).", "VASP, MS2 relaxation in a fixed cell for the elastic constants, 2 runs (2 atoms, 26×26×26 k-mesh, 1 step): 2.9 to 3.6 min each on 16 vCPUs (AMD EPYC).", "Together these used 1.7 vCPU-hours."]}}